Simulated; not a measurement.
{"formula": "In2Te3", "space_group": "Imm2", "property": "the gap in a hybrid made for molecules, with unscreened exchange at long range", "method": {"name": "a long-range corrected hybrid, starting from the crystal as relaxed in r²SCAN+rVV10", "program": "dft", "settings": {"hybrid": "CAM-B3LYP"}, "run_in": "CAM-B3LYP", "as_run": ["The DFT code calculated the crystal as relaxed in r²SCAN+rVV10, with no atom moved, in CAM-B3LYP, which has 19% exact exchange at short range and 65% at long range, with parameters fitted to molecules."], "in_general": "CAM-B3LYP (Yanai et al., 2004) and LC-ωPBE (Vydrov and Scuseria, 2006) lack a crystal's screening. Spin–orbit coupling and zero-point motion are left out. Allowing for those, in our tests CAM-B3LYP's gaps were 1 to 3 eV too wide in semiconductors and main-group oxides, and LC-ωPBE's 4 to 5, reaching 5 and 7 with partly filled d shells. CAM-B3LYP was within about 1 eV in alkali halides and alkaline-earth fluorides. The DFT code gives the levels and the moments. Our own scripts find the band edges, taking levels between the k-mesh's points from a like hybrid of shorter range.", "caveats": ["Spin–orbit coupling, which is left out, may narrow this gap. In our tests on 257 tellurides, pooled over methods from PBE and r²SCAN to hybrids and G₀W₀, it took 0.2 eV off the gap in the median, and up to 0.6.", "The real crystal is zinc blende with a third of its In sites empty, at random or in a large superstructure. This is a small ordered model of it, in Imm2."]}, "notes": ["The DFT code calculated the crystal as relaxed in r²SCAN+rVV10, with no atom moved, in CAM-B3LYP, which has 19% exact exchange at short range and 65% at long range, with parameters fitted to molecules."], "values": {"band_gap_by_CAM-B3LYP_in_eV": 3.31}, "structure": {"cell": {"a": 4.377, "b": 13.18, "c": 6.246}, "sites": [["In", "4d", 0, 0.16, 0], ["Te", "2a", 0, 0, 0.2784], ["Te", "4d", 0, 0.3502, 0.2086]], "relaxed_in": "r²SCAN+rVV10", "starting_structure": "a calculated one from the Materials Project"}, "notes_on_the_results": {"notes": ["Band gap (CAM-B3LYP): 3.31 eV, indirect, from the zone-boundary point k = (0, 1, 0) to Γ. The least direct gap is 3.33 eV, at Γ. Spin–orbit coupling, which is left out, may narrow this gap. In our tests on 257 tellurides, pooled over methods from PBE and r²SCAN to hybrids and G₀W₀, it took 0.2 eV off the gap in the median, and up to 0.6. r²SCAN+rVV10's own gap is 0.56 eV, and its least direct gap is 0.61 eV. Here k is in the reciprocal axes of the conventional cell."]}, "run_times": {"this_calculation": ["CAM-B3LYP single point (5 atoms, 72 k-points): 21 s on 16 vCPUs (AMD EPYC).", "The DFT code, double-range-separated hybrid single point with band energies (5 atoms, 72 k-points, bands at 3 k-points): 55 s on 16 vCPUs (Intel Xeon).", "Together these used 20 vCPU-minutes."]}}